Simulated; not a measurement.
{"property": "formation energy and charge levels of a defect in a 2D semiconductor or insulator", "host": "monolayer h-BN (honeycomb)", "formula": "BN", "defect": "an adatom of Rb", "symbol": "Rb_ad", "series": ["Adatoms on monolayer h-BN, with what is put in changing", "Monolayers with Rb as an adatom, with the host changing"], "method": "Plane-wave PAW DFT in our DFT code, on a free-standing monolayer that repeats only in its plane, with no symmetry and no vibrations. r²SCAN+rVV10 made 58 rough relaxations in a cell of 50 sites at one k-point, from different sites, remade bonds, random moves and net spins, and from the lowest neutral shapes among 120 relaxations in a learned potential. The search had no starts from the learned potential PET-MAD. In 3,051 other cases its starts gave a neutral form over 0.1 eV (4% of a typical gap) below the other first starts' in 1.0%, and such a form of another defect in 2.4%. That test covered only neutral states. r²SCAN+rVV10 relaxed the lowest few at each charge in the main cell of 162 sites at Γ, and HSE06, which has no dispersion here, relaxed the lowest few of those, and each charge's shape at the next. r²SCAN+rVV10 also tried HSE06's lowest. rev-vdW-DF2 relaxed only r²SCAN+rVV10's lowest, or failing that HSE06's. Each of these three functionals has its own lattice, which is held. Forces were brought under 0.025 eV/Å. The charges from −2 to +2 were tried. The screened hybrid is a single point on HSE06's structure. It is r²SCAN with a share of exact exchange that follows the sheet's calculated screening, from 18% at short range to 100% at long range. Spin–orbit coupling is only in the values that name it, which are single points with any moment along the normal. Each listed charge's lowest state in the main cell was tested by our DFT code's search for lower electronic states. A charged cell is corrected to a lone defect by our own form of the dielectric-slab correction (after Komsa and others, Phys. Rev. X 4, 031044), with r²SCAN+rVV10's static polarisabilities and the far atoms' potentials.", "lab_check_and_known_error": "This kind missed its lab check for levels, sites and ionisation energies, and passed it for the type of doping. The levels were measured by tunnelling in Mo and W dichalcogenides on substrates, while these sheets are free, and are themselves uncertain by 0.1 to 0.35 eV. With spin–orbit shifts added, HSE06's one-electron levels missed 21 measured depths by 0.30 eV on average (14% of the gap, against a mark of 10%), mostly by being shallower, and ordered 87% of clearly different pairs rightly. Its charge transition levels missed 12 by 0.29 eV (15%), the screened hybrid's by 0.27 (14%), and both ordered only 55% rightly. HSE06 had the measured type of doping in 24 of 26 cases, and the site, shape or spin in 10 of 14, some of them measured on thicker crystals, and two hosts' ionisation energies missed by 3% on average. Before doubtful measurements were set aside those were 25 of 29, 10 of 15 and, for three hosts, 6%. No formation energy was checked against a measurement. In r²SCAN+rVV10, and mostly in Mo and W dichalcogenides, a cell about twice as large moved formation energies and levels by 0.02 eV on average (under 1% of the mean energy or gap), though a shallow carrier's can move by 0.2. In that functional VASP repeated 49 formation energies to 0.02 eV on average (0.7% of their mean size), and 99 levels to under 0.01 eV (0.3% of the gap). In 59 cases from across this kind, a search with three times the starts found an HSE06 state that was over 0.1 eV lower (4% of a typical gap) at 10 of 195 charges, by up to 0.85 eV, though at none in a Mo or W dichalcogenide.", "definitions": "A defect counts as named while its guests stay near their sites and no other atom leaves its own by most of a bond. Other defects of the same atoms, such as swaps, weren't searched in full. Charge transition levels are thermodynamic, between the lowest shapes and spins found at each charge, and include the weakly screened energy of charging a sheet in vacuum. Of the band gaps, only the screened hybrid's and G₀W₀'s have that energy too, so a level just beyond another method's edge (a negative depth) can be inside a free sheet's gap. The screened hybrid's depths can be a few tenths of an eV too large, as its gap is mostly wider than G₀W₀'s and lacks spin–orbit coupling. A substrate or a dielectric would narrow the gap, and make donors and acceptors shallower. A carrier spreads over the cell if its mean weight on the outer half of the atoms is over 60% of that on all. A charge that is only such a carrier isn't counted, and a method that doesn't hold a charge has no value for its levels. A defect that is positive at mid-gap acts as a donor, and one that is negative as an acceptor, while a neutral one may still be a deep trap. There two charges are given where a level lies within 0.1 eV, and a neutral defect's spread carrier counts as given up. The screening length is 2π times the in-plane polarisability. One-electron levels are Kohn–Sham eigenvalues above that method's valence band, aligned by the far atoms with no charge correction. They're among the ten bands on either side of the last filled one, less those that spread over the cell. Without spin or spin–orbit coupling each holds two electrons. HSE06's solid reservoirs have r²SCAN+rVV10's cells, which are scaled to its own minimum unless they hold layers, chains or molecules. In a limit that is rich in one of the host's elements, the monolayer sets the other's, and no further compound is considered. A method in which the monolayer is unstable against its elements has no such limits. Heights count from the bent sheet, and nearest atoms are in Å from the defect's middle, with z along the normal. Moments are Hirshfeld's. A small v is a vacancy.", "notes": ["The bottom of this sheet's conduction band is a weakly bound state near the vacuum level, so depths from it are less sure.", "Rb_ad(0) has its shortest bond at 3.64 Å in r²SCAN+rVV10, which has dispersion, against HSE06's 4.79.", "At the charge +2 a relaxation of the main cell gave no result in r²SCAN+rVV10, so a state or a level may be missing.", "At the charge -1 an atom drifted away from the sheet in at least one method, so the levels and the stable charges leave it out.", "At the charge -2, r²SCAN+rVV10 didn't hold a further electron at the defect."], "host_values": {"lattice_constants_Å": {"HSE06": [2.495], "r²SCAN+rVV10": [2.499], "rev-vdW-DF2": [2.509]}, "bonds_in_HSE06_Å": {"B–N": [1.44]}, "band_gap_eV": {"HSE06": 5.67, "screened hybrid": 7.72, "r²SCAN+rVV10": 5.21, "rev-vdW-DF2": 4.36, "r²SCAN+rVV10 with spin–orbit coupling": 5.21, "G₀W₀ from r²SCAN, on HSE06's structure": 7.34}, "valence_band_from_the_vacuum_eV": {"HSE06": -6.57, "screened hybrid": -7.85, "r²SCAN+rVV10": -6.04, "rev-vdW-DF2": -5.97, "r²SCAN+rVV10 with spin–orbit coupling": -6.04}, "static_screening_length_in_r²SCAN+rVV10_Å": 8.6, "formation_energy_eV_per_formula_unit": {"HSE06": -2.67, "r²SCAN+rVV10": -2.69, "rev-vdW-DF2": -2.55}}, "formation_energy_when_neutral_eV": {"caution": "Some of these results are doubtful; see the notes after them.", "from bcc Rb": {"HSE06": 0.72, "r²SCAN+rVV10": 0.62, "rev-vdW-DF2": 0.53}, "notes_on_the_results": {"caution": ["In HSE06 electrons reach far into the cell's vacuum, so that state may not be bound."]}}, "energy_released_as_the_free_neutral_atom_joins_the_sheet_eV": {"HSE06": 0.01, "r²SCAN+rVV10": 0.2, "rev-vdW-DF2": 0.21}, "charge_with_the_Fermi_level_at_mid_gap": {"HSE06": "+1", "screened hybrid": "+1", "r²SCAN+rVV10": "+1", "rev-vdW-DF2": "+1"}, "charges_stable_within_the_gap": {"HSE06": [1, 0], "screened hybrid": [1, 0]}, "charge_transition_levels": [{"transition": "(+1/0)", "caution": "Some of these results are doubtful; see the notes after them.", "from_the_vacuum_eV": {"HSE06": -3.27, "screened hybrid": -3.22, "r²SCAN+rVV10": -3.16, "rev-vdW-DF2": -3.55, "r²SCAN+rVV10 with spin–orbit coupling": -3.16}, "above_the_valence_band_eV": {"HSE06": 3.3, "screened hybrid": 4.62, "r²SCAN+rVV10": 2.88, "rev-vdW-DF2": 2.43, "r²SCAN+rVV10 with spin–orbit coupling": 2.88}, "below_the_conduction_band_eV": {"HSE06": 2.37, "screened hybrid": 3.1, "r²SCAN+rVV10": 2.33, "rev-vdW-DF2": 1.94, "r²SCAN+rVV10 with spin–orbit coupling": 2.33}, "notes_on_the_results": {"caution": ["In HSE06 and the screened hybrid electrons reach far into the cell's vacuum, so that state may not be bound."]}}], "agreement_of_the_methods": "HSE06, r²SCAN+rVV10 and rev-vdW-DF2 agree on the sign of the formation energy from the elements, and span 0.19 eV, or 26% of the largest. HSE06, screened hybrid, r²SCAN+rVV10 and rev-vdW-DF2 agree on its charge at mid-gap. From the vacuum, the 4 functionals' (+1/0) levels span 0.39 eV, or 7% of HSE06's gap.", "states": [{"charge": 1, "method": "HSE06", "net_spin_μB": 0, "structure": "One Rb lies 2.93 Å from the sheet's middle plane, in a hollow, with 3 N at 3.24 Å and 3 B at 3.28 Å.", "Bader_charges_e": ["Rb +0.94"], "one_electron_levels_in_the_gap_eV": {"HSE06": ["4.06: empty, 71% on Rb, 15% on N, 13% on B", "5.43 (×2): empty, 59% on B, 24% on N, 17% on Rb", "5.56 (×2): empty, 34% on N, 33% on B, 33% on Rb", "5.66: empty, 45% on B, 29% on Rb, 26% on N"], "r²SCAN+rVV10 with spin–orbit coupling": ["3.93 (×2): empty", "4.70 (×4): empty", "5.03 (×2): empty", "5.15 (×4): empty", "5.19 (×2): empty"]}, "charge_correction_eV": 1.08, "nearest_atoms": ["Rb 0.00 0.00 3.00", "N 1.23 0.72 0.11", "N -0.02 -1.43 0.10", "N -1.26 0.72 0.11", "B 1.24 -0.72 0.05", "B -0.02 1.46 0.06", "B -1.27 -0.72 0.05"]}, {"charge": 0, "method": "HSE06", "net_spin_μB": 1, "structure": "One Rb lies 4.79 Å from the sheet's middle plane, in line with a site of N along the normal, with 1 N at 4.79 Å and 3 B at 4.95, 5.02 and 5.05 Å. No covalent bond's length joins the Rb to the sheet.", "largest_moments_μB": ["Rb 0.88"], "Bader_charges_e": ["Rb +0.07"], "one_electron_levels_in_the_gap_eV": {"HSE06": ["4.05: up, filled, 85% on Rb, 8% on B, 8% on N", "5.64 (×2): up, empty, 52% on Rb, 24% on B, 24% on N", "4.94: down, empty, 67% on Rb, 17% on N, 16% on B"], "r²SCAN+rVV10 with spin–orbit coupling": ["3.82: filled", "4.66: empty", "5.10 (×2): empty"]}, "nearest_atoms": ["Rb 0.00 0.00 4.79", "N -0.13 -0.14 0.00", "B 1.12 0.58 0.00", "B -1.38 0.58 0.00", "B -0.13 -1.58 0.00"]}], "run_times": ["r²SCAN+rVV10 single point in our DFT code (50 atoms): 9 s on 4 vCPUs (AMD EPYC).", "r²SCAN+rVV10 rough relaxations of the search, up to eight in turn, in our DFT code, 15 runs (51 atoms): 27 to 3,240 s each on 4 vCPUs (AMD EPYC 9755).", "relaxations with a learned potential, and not DFT (51 atoms): 9 s on one shared H100.", "r²SCAN+rVV10 single point in our DFT code, 5 runs (162 to 163 atoms): 28 to 137 s each on 16 vCPUs (AMD EPYC, AMD EPYC 9755).", "r²SCAN+rVV10 relaxation in our DFT code, 6 runs (163 atoms): 103 to 3,552 s each on 16 vCPUs (AMD EPYC 9755).", "HSE06 single point in our DFT code (162 atoms): 16 s on one H200.", "HSE06 relaxation in our DFT code, 5 runs (163 atoms): 14 to 41 s each on one H100.", "HSE06 search for a lower electronic state in our DFT code, 3 runs (163 atoms): 30 to 54 s each on one H100.", "r²SCAN+rVV10 search for a lower electronic state in our DFT code, 3 runs (163 atoms): 179 to 1,381 s each on 16 vCPUs (AMD EPYC 9755).", "screened hybrid single point in our DFT code (162 atoms): 33 s on one H200.", "screened hybrid single point with a search for a lower electronic state in our DFT code, 3 runs (163 atoms): 35 to 110 s each on one H100.", "rev-vdW-DF2 single point in our DFT code (162 atoms): 27 s on 16 vCPUs (AMD EPYC).", "rev-vdW-DF2 relaxation with a search for a lower electronic state in our DFT code, 3 runs (163 atoms): 66 to 702 s each on 16 vCPUs (AMD EPYC 9755, Intel Xeon 6975P-C).", "r²SCAN+rVV10 spin–orbit single point in our DFT code (162 atoms): 14 s on one H200.", "r²SCAN+rVV10 spin–orbit single point with a search for a lower electronic state in our DFT code, 3 runs (163 atoms): 13 to 24 s each on one H100."]}